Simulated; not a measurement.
{"fragment": "Al(N(CH3)2)(hfac)", "formula": "AlC7H7NO2F6", "abbreviations": {"hfac": "hexafluoroacetylacetonate, C5HO2F6"}, "face": "θ-CuAl₂(001)", "about": "Part of a network of reactions for the thermal atomic layer deposition of CuAl2 on itself. The slab was cut from the crystal at rev-vdW-DF2's lattice (a = 6.044, c = 4.870 Å), and is 7.1 Å thick, with its lowest 55% of atoms held and Al outermost. In rev-vdW-DF2 it had the lowest surface energy of 29 endings of 9 low-index faces that aren't polar, each in its smallest cell, at chemical potentials midway between those of the film's equilibria with its two neighbouring solids. In rev-vdW-DF2's tests of this slab with Cl, CO and an adatom, a finer k-mesh than the energies' moved an energy of adsorption by up to 0.07 eV (5.8%), a wider cell (where the site was the same) by 0.02 eV (1.8%), and more held layers by 0.10 eV (8.0%), where the percentages are of those energies' mean size. The film is taken to be this form of the crystal, though it may grow in another, or be amorphous.", "method": "Plane-wave PAW DFT. rev-vdW-DF2 made the structures and vibrations, from starts that learned potentials proposed, and r²SCAN+rVV10, optB88-vdW and RPBE are single points on those structures. optB88-vdW is close kin to rev-vdW-DF2, so their agreement shows little, and RPBE has no dispersion, so it binds large fragments too weakly. A star marks what is adsorbed. Each fragment is alone in its cell on a clean face, where a film that grows is crowded and rough. Energies are electronic, with no zero-point energy unless they say so. The slab is Al80Cu30, with its lowest 60 atoms held, in a cell of 1.83 nm² by 25 Å, with a dipole correction. Its k-mesh is 2×2 shifted for structures and 3×3 for energies, which are extrapolated from a Gaussian smearing of 0.2 eV. Each energy had a search for lower electronic states. rev-vdW-DF2's also tested for a magnet, and the other methods have spin only where it found one. Free molecules and solids were relaxed in rev-vdW-DF2 too, in cells and meshes of their own, and each method has one cutoff for them and the slab. Atoms count as bonded within 1.22 times the sum of their covalent radii plus 0.1 Å, and hollows of different stacking aren't told apart. Wavenumbers are with the slab held still, so by the reduced mass the stretch of a bond to one of its atoms is too low, by up to about half where that atom is much the lighter.", "search": "The learned potential PET-MAD relaxed 112 starts, which were made by docking it at random sites. It then tried 96 changes to the lowest. Another learned potential relaxed 144 more starts. DFT relaxed 4 of the proposed structures.", "known_errors": ["Against 9 binding energies of H, O and small molecules on Ru, Rh and Ir, derived from measurements, the mean absolute error was 0.33 eV (29% of the mean size) in rev-vdW-DF2, 0.49 (43%) in r²SCAN+rVV10, 0.33 (29%) in optB88-vdW and 0.29 (25%) in RPBE. In rev-vdW-DF2, all of them were too strong. RPBE's error is mostly that of NH₃ and two alkanes, which it binds too weakly or not at all. In rev-vdW-DF2, 7 differences between them of over 0.2 eV (0.61 on average) were 25% off, and 100% had the right sign. So rev-vdW-DF2 missed our pass mark (0.2 eV and 25%, with differences under 50% off and 85% right in sign). Trends between faces are barely tested. No measured case had a halogen, a precursor or a large ligand, or was on Mo or a compound.", "In all 26 whole reactions that were checked against tabulated enthalpies (of metal halides, carbonyls and RuO₄), all four methods put the way from the gaseous precursor to the film too far uphill, by a mean 1.6 to 1.9 eV a molecule (47% to 57% of the mean size). Their spread doesn't show this error, and how it's shared among the steps is unknown.", "A random 75 early fragments were searched again, about three times as hard and from another seed. In rev-vdW-DF2 that found a state over 0.1 eV lower (3% of a mean formation energy) in 6 of them, by at most 0.8 eV. The larger ones among them had had about 50 to 65 starts on PET-MAD, where later ones have 112."], "first_starts_that_became_something_else_on_PET-MAD": {"Al(CF2C(O)CHC(CF3)O)(N(CH3)2)* + F*": 26, "Al(CF2C(O)CHC(CF3)O)(N(CH3)2)F*": 8, "Al(CF2C(O)CHC(CF2)O)(N(CH3)2)* + 2 F*": 3, "Al(CC(O)CHC(CF3)O)(N(CH3)2)* + 3 F*": 2, "others": 6}, "formation_energy_eV": {"reaction": "Al(solid) + 7 CH4(g) + NH3(g) + 2 H2O(g) + 6 HF(g) → Al(N(CH3)2)(hfac)* + 17 H2(g)", "rev-vdW-DF2": 6.89, "r²SCAN+rVV10": 7.68, "optB88-vdW": 6.16, "RPBE": 10.85, "range": "4.69 eV, 59% of their mean size (1.52 eV without RPBE)", "signs": "agree"}, "in_rev-vdW-DF2": {"bonded": "Al to 3 Al; N to 1 Al; O to 1 Al; C to 1 Al", "bonds_to_the_slab_Å": {"Al1–Al(s)": [2.56, 2.88, 3.01], "N6–Al(s)": [2.04], "O11–Al(s)": [1.92], "C12–Al(s)": [2.17]}, "own_bonds_Å": {"Al1–N6": 1.93, "C2–N6": 1.49, "N6–C7": 1.49, "Al1–O11": 1.83, "O11–C12": 1.49, "C12–C13": 1.5, "C13–C15": 1.35, "Al1–O16": 1.76, "C15–O16": 1.34, "C15–C17": 1.52, "C17–F18": 1.36, "C17–F19": 1.35, "C17–F20": 1.36, "C12–C21": 1.52, "C21–F22": 1.37, "C21–F23": 1.36, "C21–F24": 1.36}, "bader_charge_e": "not given, as its basins were doubtful", "work_function_eV": {"clean": 4.06, "with_it": 4.33}, "largest_move_of_a_slab_atom_Å": 0.61, "poses_and_their_eV_above_it_on_the_structures_mesh": [["Al to 3 Al; N to 1 Al; O to 1 Al; C to 1 Al", 0.0], ["Al to 4 Al and 1 Cu; N to 1 Al; O to 1 Al; C to 1 Al", 0.18], ["Al to 4 Al and 1 Cu; N to 1 Al; O to 1 Al; C to 1 Al", 0.26], ["Al to 4 Al and 1 Cu; N to 1 Al; O to 1 Al (×2); C to 1 Al", 0.36]], "structure_Å": "Al1 0.00 0.00 2.11; C2 -2.34 -1.24 3.07; H3 -2.13 -0.99 4.12; H4 -3.05 -2.08 3.03; H5 -2.83 -0.37 2.59; N6 -1.08 -1.58 2.35; C7 -0.41 -2.71 3.04; H8 0.52 -2.98 2.52; H9 -1.07 -3.59 3.06; H10 -0.17 -2.44 4.08; O11 1.75 -0.51 1.90; C12 2.87 0.41 2.26; C13 2.40 1.67 2.92; H14 3.16 2.44 3.04; C15 1.18 1.91 3.47; O16 0.12 1.09 3.49; C17 0.88 3.24 4.13; F18 -0.21 3.84 3.56; F19 1.91 4.12 4.05; F20 0.59 3.07 5.44; C21 3.73 -0.36 3.25; F22 4.19 -1.55 2.77; F23 4.82 0.38 3.60; F24 3.07 -0.68 4.40; Al(s) -1.39 -1.81 0.35; Al(s) 1.95 -1.09 0.08; Al(s) -0.57 1.07 -0.14; Al(s) 3.88 1.01 0.43"}, "run_times": ["a search for a fragment's poses with the learned potential PET-MAD (134 atoms): 1,721 s on 16 vCPUs (AMD EPYC).", "relaxations with a learned potential, and not DFT (134 atoms): 36 s on one shared H100.", "rev-vdW-DF2 relaxation of a slab, 5 runs (110 to 134 atoms): 31 to 303 s each on 16 vCPUs (AMD EPYC, Intel Xeon).", "rev-vdW-DF2 single point on a slab, with a search for lower electronic states, 3 runs (110 to 134 atoms): 31 to 241 s each on 16 vCPUs (AMD EPYC).", "r²SCAN+rVV10 single point on a slab, with a search for lower electronic states, 2 runs (110 to 134 atoms): 165 to 609 s each on 16 vCPUs (AMD EPYC).", "optB88-vdW single point on a slab, with a search for lower electronic states, 2 runs (110 to 134 atoms): 66 to 99 s each on 16 vCPUs (AMD EPYC, Intel Xeon).", "RPBE single point on a slab, with a search for lower electronic states, 2 runs (110 to 134 atoms): 41 to 97 s each on 16 vCPUs (AMD EPYC).", "rev-vdW-DF2 force constants of an adsorbate by finite differences in the DFT code, 4 runs (134 atoms): 810 to 1,302 s each on 16 vCPUs (AMD EPYC, Intel Xeon)."]}